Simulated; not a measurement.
{"formula": "NpSi", "space_group": "Cmcm", "property": "surface energy and work function", "of": {"face": "(0 2 1)", "termination": "Np, with Si at 0.47 Å beneath it as cut"}, "method": {"name": "r²SCAN on a slab", "program": "dft", "known_error": "In our r²SCAN tests on four faces of Fe and Ni, work functions were 0.25 to 1.0 eV too low, and Fe's mean surface energy matched measurement; other magnets' are untested."}, "notes": ["The slab was started in the crystal's magnetic order, and no other was tried at the face.", "Its f electrons can settle in other orbitals than the crystal's, which isn't checked directly. In our tests that moved a metal's surface energy by about 0.1 J/m², and made an oxide's far too high.", "The surface stress is rough: in our test on one face of a metal, it went from 0.8 to 1.9 N/m with the mesh and the thickness.", "The moments are sizes, for each element's outermost atoms, however deep those lie. Each is within a sphere whose radius is about 0.4 of its atom's shortest bond, so a change in that bond at the face changes the value by that alone.", "The cut breaks 15.1 Np–Si (3.01 to 3.03 Å), 12.5 Np–Np (3.46 to 3.62 Å) and 2.5 Si–Si (2.53 Å) bonds per nm², for the two new faces together.", "The slab is bare and stoichiometric. A learned potential (PET-OMat) chose its cut and starting positions, from which r²SCAN relaxed it. A reconstruction may have been missed, and no other thickness was tried.", "The values leave out spin–orbit coupling.", "The remaining notes are on the crystal's structure and ground state.", "A real form can lie above another if it is made at high pressure or temperature. DFT can also misrank two forms, as r²SCAN puts rutile above anatase, and hcp Co above bcc.", "A partly filled 5f shell has several states in r²SCAN, and a calculation can end in one that is up to 0.1 eV per atom above the lowest, with another gap and another ranking of the magnetic orders. In our tests, r²SCAN's volumes for metals with moments on uranium, plutonium or americium ran from 6% too small to 15% too large.", "The ground state's moments on neptunium are the spins alone, without the orbital moments that spin–orbit coupling brings. The real moments on neptunium, and their order, may be quite different, and in many such metals they vanish.", "DFT can miss strong correlation in the 5f bands of neptunium, so the real states at the Fermi level may be quite different.", "r²SCAN can give a metal moments that are too large, or that the real one lacks, and can choose the wrong order."], "caution": "The crystal's structure or ground state is in some doubt; see the notes after the results.", "values": {"surface_energy_J_per_m2": 1.06, "work_function_eV": 2.66, "tensile_surface_stress_averaged_over_directions_N_per_m": 1.3, "outer_atoms_move_out_from_slab_middle_A": {"Np": -0.06}, "moment_within_spheres_of_topmost_atoms_μB": {"Np": 3.82}, "their_moment_within_spheres_in_the_crystal_μB": {"Np": 3.65}}, "structure": {"cell": {"a": 4.414, "b": 12.751, "c": 6.387}, "sites": [["Np", "4c", 0, 0.0524, 0.25], ["Np", "4c", 0, 0.7753, 0.25], ["Si", "8f", 0, 0.4051, 0.0584]], "relaxed_in": "r²SCAN", "starting_structure": "a measured one from the Crystallography Open Database", "slab": {"atoms": 48, "thickness_A": 13.5, "surface_cell": {"a": 8.83, "b": 9.3, "gamma": 103.9}}}, "ground_state": {"method": "r²SCAN", "program": "dft", "energy_above_hull_meV_per_atom": 24, "magnetic_order": "antiferromagnetic"}, "notes_on_the_results": {"notes": ["The remaining notes are on the crystal's structure and ground state.", "Its volume ends 7% larger than in the measured structure from which it began, which is beyond the usual error.", "The crystal lies 24 meV per atom above another structure of this formula, a measured one (COD 1531249) in space group Pnma.", "In its magnetic order, a distortion shifts atoms by up to 0.02 Å, which is averaged out in the structure that is given."]}, "run_times": {"this_property": ["The learned potential PET-OMat, first guess at the structure, which DFT may not use (16 atoms): 12 s on 4 vCPUs (Intel Xeon).", "The learned potential PET-OMat, screening and relaxations of candidate slabs, 3 runs (at most 96 atoms): from 35 s (1 face) to 5.4 min (13 faces) on 16 vCPUs (AMD EPYC), summing to 7.1 min.", "r²SCAN relaxation in a fixed cell, with its SCF unconverged (48 atoms, 20 k-points, spin-polarised, cell with vacuum, 3 steps): 4.0 min on one H100 GPU.", "r²SCAN relaxation in a fixed cell, with its SCF unconverged, 2 runs (spin-polarised, cell with vacuum): 44 min (32 atoms, 30 k-points, 5 steps) and 65 min (80 atoms, 9 k-points) on 16 vCPUs (Intel Xeon).", "r²SCAN relaxation in a fixed cell, 2 runs (spin-polarised, cell with vacuum): 1.9 h (32 atoms, 30 k-points, 8 steps) and 2.6 h (48 atoms, 20 k-points, 7 steps) on 32 vCPUs.", "r²SCAN relaxation in a fixed cell (32 atoms, 30 k-points, spin-polarised, cell with vacuum, 5 steps): 56 min on 16 vCPUs (Intel Xeon).", "r²SCAN single point, 2 runs (spin-polarised): 2.3 min (16 atoms, 630 k-points) and 55 min (48 atoms, 42 k-points, cell with vacuum) on one H100 GPU.", "r²SCAN single point, 3 runs (spin-polarised): from 9.6 min (16 atoms, 693 k-points) to 62 min (32 atoms, 63 k-points, cell with vacuum) on 32 vCPUs (Intel Xeon), summing to 1.9 h.", "r²SCAN relaxation in a fixed cell, unfinished (80 atoms, 9 k-points, spin-polarised, cell with vacuum): 5.0 h on 32 vCPUs (Intel Xeon).", "r²SCAN single point, with its SCF unconverged, 2 runs (32 atoms, 63 k-points, spin-polarised, cell with vacuum): 19 to 46 min each on 16 vCPUs.", "Together these used 427 vCPU-hours and 62 min of an H100.", "These runs were for 4 cuts of its faces together."]}}